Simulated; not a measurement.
{"material": "HfNi₂Si₂ on ZnTe(110)", "family": "metallic compounds on III–V and II–VI semiconductors", "design": {"semiconductor": "ZnTe", "face": "(110)", "contact": "HfNi2Si2"}, "name": "HfNi₂Si₂ on ZnTe(110)", "semiconductor": "ZnTe", "semiconductor_face": "(110)", "contact": "HfNi2Si2", "contact_structure": "relaxed from COD 1539240", "contact_space_group": "I4/mmm", "spin": "none, so any magnetic order is left out", "terminating_element": null, "segregated_element": null, "method": "Periodic cells of alternating semiconductor and contact, each with two interfaces and its own orientation of the contact, which takes the strain. The learned potential PET-MAD chose each cell's endings and arrangement. Our DFT code then relaxed all but the semiconductor's middle in r²SCAN (PAW, 480 eV). A barrier joins r²SCAN's Fermi level to the bulk's HSE06 band edges through the electrostatic potential in that middle, with spin–orbit coupling in the valence edge. It and the interface energy are means of the cell's two interfaces. The interface energy is against the bulk semiconductor and the strained contact, whose strain energy is the learned potential's, at the chemical potentials given, which are in the middle of any range that is left free, and against the pure element for any added atoms. That with no reservoir has each cell at the potentials that favour it least, of those that the two crystals allow. A relaxation has settled once its forces are under 0.12 eV/Å and the next step promises under 0.03 eV, or once they are under 0.35 eV/Å and two steps have gained under 0.03 eV.", "check_against_measurements": {"summary": "This method failed its comparison with measurements on such contacts. Against 47 published barriers of cleanly laid contacts on III–V crystals, nearly all pure metals and two on an antimony-covered face, it was 0.30 eV off (root mean square), and 0.19 eV too low on average. The difference between two contacts on one crystal was 0.22 eV off, which is worse than the 0.17 eV of predicting none, though the difference between two semiconductors under one metal did beat that. These compounds, the ordered alloys and interface energies are unchecked. So these values are this method's, and aren't known to be a real contact's.", "properties": {}}, "notes": ["every interface is clean and at 0 K; the search lets the outer 3 to 4 Å of each crystal mix, which for a reactive metal can take up most or all of the contact, as that may be only 11 Å thick", "the search is short and can miss the lowest arrangement, and the barriers have no image lowering or band bending", "the k-mesh is shifted to leave out the zone's centre, so states at a band's very edge aren't sampled; a negative barrier means that the Fermi level lies in the band, and its size is rough", "VASP supplied the band edges' small steps from the k-mesh to the true extrema, and the spin–orbit shift", "the comparison with measurements above has no II–VI crystal; in a separate one, electron barriers on ZnS, ZnTe and CdTe were nearly 0.4 eV too low"], "caution": "Some of these results are doubtful; see the notes after them.", "electron_barrier_eV": 1.18, "hole_barrier_eV": 0.78, "hse06_band_gap_eV": 1.96, "interface_energy_J_per_m2": 1.25, "interface_energy_with_no_reservoir_J_per_m2": 2.65, "values_are": "means over the cells", "cells_without_a_result": 0, "barrier_standard_error_eV": 0.1, "barrier_standard_error_is": "from the 0.14 eV by which such a contact's cells usually scatter", "chemical_potentials_against_the_elements_eV": {"Zn": -0.57, "Te": -0.57, "Hf": -1.29, "Ni": -0.65, "Si": -0.65}, "cells": [{"contact_face": "(101)", "contact_strains_percent": [2.6, 0.6], "area_angstrom2": 79.3, "formula": "Hf20Ni33Si32Te41Zn37", "electron_barrier_eV": 1.11, "hole_barrier_eV": 0.85, "interface_energy_J_per_m2": 1.06, "rough_electron_barriers_at_the_semiconductors_upper_and_lower_faces_from_the_field_in_its_middle_eV": [1.16, 1.06], "k_mesh": [4, 4, 1], "largest_force_eV_per_angstrom": 0.061, "relaxation_settled": true, "thickest_mixed_layer_angstrom": 0.0, "contact_atoms": 85, "contact_atoms_over_3.6_angstrom_from_the_semiconductors": 63, "structure_from_the_learned_potential": {"lattice_angstrom": [[4.324, 6.115, 0.0], [-8.647, 6.115, 0.0], [-1.447, -1.705, 43.933]], "species": ["Ni", "Ni", "Ni", "Ni", "Si", "Si", "Si", "Si", "Si", "Si", "Si", "Si", "Ni", "Ni", "Ni", "Ni", "Hf", "Hf", "Hf", "Hf", "Ni", "Zn", "Te", "Zn", "Te", "Te", "Te", "Te", "Te", "Te", "Zn", "Zn", "Zn", "Zn", "Te", "Zn", "Te", "Zn", "Te", "Te", "Te", "Te", "Zn", "Zn", "Zn", "Te", "Te", "Te", "Zn", "Zn", "Zn", "Te", "Te", "Te", "Zn", "Zn", "Zn", "Te", "Te", "Te", "Zn", "Zn", "Zn", "Te", "Te", "Te", "Zn", "Zn", "Zn", "Te", "Te", "Te", "Zn", "Zn", "Zn", "Te", "Zn", "Zn", "Zn", "Te", "Te", "Zn", "Te", "Zn", "Te", "Zn", "Te", "Zn", "Zn", "Te", "Zn", "Te", "Te", "Te", "Te", "Te", "Zn", "Zn", "Te", "Hf", "Hf", "Hf", "Hf", "Ni", "Ni", "Ni", "Ni", "Si", "Si", "Si", "Si", "Si", "Si", "Si", "Si", "Ni", "Ni", "Ni", "Ni", "Hf", "Hf", "Hf", "Hf", "Ni", "Ni", "Ni", "Ni", "Si", "Si", "Si", "Si", "Si", "Si", "Si", "Si", "Ni", "Ni", "Ni", "Ni", "Hf", "Hf", "Hf", "Hf", "Ni", "Ni", "Ni", "Ni", "Si", "Si", "Si", "Si", "Si", "Si", "Si", "Si", "Ni", "Ni", "Ni", "Ni", "Hf", "Hf", "Hf", "Hf"], "cartesian_positions_angstrom": [[-3.343, 5.964, -16.712], [-0.122, 1.398, -16.696], [2.018, 4.481, -16.689], [-1.235, 9.075, -16.65], [-1.28, 6.801, -16.308], [-4.501, 11.371, -16.307], [-6.716, 8.355, -16.282], [-3.455, 3.751, -16.252], [-4.909, 7.071, -15.534], [-1.65, 2.481, -15.384], [0.492, 5.564, -15.29], [-2.726, 10.135, -15.256], [2.542, 6.401, -15.103], [0.361, 3.37, -15.089], [-2.852, 7.909, -15.007], [-4.994, 4.878, -14.94], [0.047, 8.114, -14.33], [-5.309, 9.606, -14.313], [-7.399, 6.556, -14.298], [-2.079, 5.084, -14.277], [-4.519, 6.948, -13.382], [0.469, 4.05, -12.81], [3.244, 5.86, -12.74], [-4.563, 4.746, -12.514], [-2.148, 7.4, -12.512], [-2.536, 2.933, -12.262], [-6.326, 7.998, -12.016], [0.091, 4.662, -9.959], [-4.286, 10.765, -9.731], [-4.427, 4.728, -9.729], [-2.173, 3.346, -9.59], [2.231, 3.174, -9.555], [-2.2, 9.427, -9.219], [0.092, 6.071, -7.636], [-2.148, 1.578, -7.627], [4.299, 6.097, -7.566], [-6.54, 7.658, -7.53], [-4.398, 6.179, -7.504], [-2.132, 7.529, -7.512], [-4.324, 4.586, -5.405], [-4.324, 10.701, -5.405], [0.0, 4.586, -5.405], [-2.162, 9.172, -5.405], [-6.486, 9.172, -5.405], [-2.162, 3.057, -5.405], [-2.162, 7.643, -3.243], [-6.486, 7.643, -3.243], [-2.162, 1.529, -3.243], [-4.324, 6.115, -3.243], [-8.647, 6.115, -3.243], [0.0, 6.115, -3.243], [-4.324, 4.586, -1.081], [-4.324, 10.701, -1.081], [0.0, 4.586, -1.081], [-2.162, 9.172, -1.081], [-6.486, 9.172, -1.081], [-2.162, 3.057, -1.081], [-2.162, 7.643, 1.081], [-6.486, 7.643, 1.081], [-2.162, 1.529, 1.081], [-4.324, 6.115, 1.081], [-8.647, 6.115, 1.081], [0.0, 6.115, 1.081], [-4.324, 4.586, 3.243], [-4.324, 10.701, 3.243], [0.0, 4.586, 3.243], [-2.162, 9.172, 3.243], [-6.486, 9.172, 3.243], [-2.162, 3.057, 3.243], [-2.162, 7.643, 5.405], [-6.486, 7.643, 5.405], [-2.162, 1.529, 5.405], [-4.324, 6.115, 5.405], [-8.647, 6.115, 5.405], [0.0, 6.115, 5.405], [-4.326, 10.674, 7.51], [2.156, 3.07, 7.529], [-2.159, 3.07, 7.569], [-2.152, 9.147, 7.573], [-4.322, 4.581, 7.586], [0.006, 4.616, 7.617], [4.26, 6.129, 9.606], [-6.49, 7.55, 9.594], [-4.319, 6.068, 9.785], [-2.155, 7.615, 9.764], [0.048, 6.149, 9.806], [-2.169, 1.615, 9.799], [-2.242, 9.567, 11.498], [-6.39, 9.121, 11.628], [-4.452, 10.841, 11.767], [-2.161, 3.262, 11.888], [0.16, 4.531, 11.96], [-4.369, 4.716, 12.086], [-6.474, 7.824, 14.029], [-1.787, 6.771, 14.077], [-2.301, 2.438, 14.567], [0.363, 5.059, 14.609], [-4.442, 6.221, 14.658], [-3.189, 10.052, 14.755], [-2.318, 4.842, 16.265], [-0.198, 7.843, 16.27], [-7.662, 6.331, 16.29], [-5.518, 9.395, 16.293], [0.673, 5.003, 16.935], [-1.47, 1.939, 16.95], [-4.728, 6.509, 17.061], [-2.561, 9.562, 17.117], [2.722, 5.842, 17.213], [-4.855, 4.321, 17.244], [0.549, 2.812, 17.285], [-2.723, 7.374, 17.398], [-6.323, 7.647, 18.245], [-0.901, 6.102, 18.236], [-3.08, 3.055, 18.233], [-4.172, 10.731, 18.293], [1.2, 6.911, 18.604], [-0.981, 3.868, 18.624], [-6.367, 5.394, 18.662], [-4.254, 8.472, 18.685], [-0.217, 1.039, 19.519], [-3.428, 5.581, 19.574], [1.951, 4.09, 19.525], [-1.272, 8.657, 19.563], [-3.676, 10.362, 20.432], [-2.607, 2.721, 20.392], [-5.843, 7.302, 20.411], [-0.436, 5.775, 20.401], [-5.938, 5.081, 20.859], [-0.546, 3.557, 20.828], [-3.782, 8.136, 20.867], [1.62, 6.616, 20.82], [-4.16, 3.814, 21.646], [1.235, 2.296, 21.624], [-1.997, 6.877, 21.641], [3.399, 5.361, 21.629], [-7.503, 6.188, 22.085], [-2.095, 4.651, 22.081], [-5.352, 9.248, 22.081], [0.072, 7.702, 22.083], [-1.285, 1.784, 22.936], [-4.519, 6.363, 22.955], [0.881, 4.84, 22.939], [-2.357, 9.42, 22.953], [-4.779, 11.138, 23.806], [-3.697, 3.486, 23.817], [-6.947, 8.082, 23.806], [-1.541, 6.556, 23.818], [-7.043, 5.859, 24.268], [-1.635, 4.33, 24.256], [-4.879, 8.913, 24.254], [0.524, 7.382, 24.263], [-5.262, 4.591, 25.044], [0.142, 3.071, 25.046], [-3.097, 7.655, 25.063], [2.307, 6.127, 25.043], [0.041, 0.85, 25.485], [-3.2, 5.434, 25.473], [2.207, 3.902, 25.476], [-1.037, 8.48, 25.502], [-2.366, 2.554, 26.349], [-5.583, 7.142, 26.353], [-0.2, 5.604, 26.355], [-3.451, 10.169, 26.349]]}, "structure_relaxed_in_r2scan": {"lattice_angstrom": [[4.324, 6.115, 0.0], [-8.647, 6.115, 0.0], [-1.459, -1.689, 43.96]], "species": ["Ni", "Ni", "Ni", "Ni", "Si", "Si", "Si", "Si", "Si", "Si", "Si", "Si", "Ni", "Ni", "Ni", "Ni", "Hf", "Hf", "Hf", "Hf", "Ni", "Zn", "Te", "Zn", "Te", "Te", "Te", "Te", "Te", "Te", "Zn", "Zn", "Zn", "Zn", "Te", "Zn", "Te", "Zn", "Te", "Te", "Te", "Te", "Zn", "Zn", "Zn", "Te", "Te", "Te", "Zn", "Zn", "Zn", "Te", "Te", "Te", "Zn", "Zn", "Zn", "Te", "Te", "Te", "Zn", "Zn", "Zn", "Te", "Te", "Te", "Zn", "Zn", "Zn", "Te", "Te", "Te", "Zn", "Zn", "Zn", "Te", "Zn", "Zn", "Zn", "Te", "Te", "Zn", "Te", "Zn", "Te", "Zn", "Te", "Zn", "Zn", "Te", "Zn", "Te", "Te", "Te", "Te", "Te", "Zn", "Zn", "Te", "Hf", "Hf", "Hf", "Hf", "Ni", "Ni", "Ni", "Ni", "Si", "Si", "Si", "Si", "Si", "Si", "Si", "Si", "Ni", "Ni", "Ni", "Ni", "Hf", "Hf", "Hf", "Hf", "Ni", "Ni", "Ni", "Ni", "Si", "Si", "Si", "Si", "Si", "Si", "Si", "Si", "Ni", "Ni", "Ni", "Ni", "Hf", "Hf", "Hf", "Hf", "Ni", "Ni", "Ni", "Ni", "Si", "Si", "Si", "Si", "Si", "Si", "Si", "Si", "Ni", "Ni", "Ni", "Ni", "Hf", "Hf", "Hf", "Hf"], "cartesian_positions_angstrom": [[-3.338, 5.962, -16.718], [-0.11, 1.39, -16.705], [2.019, 4.476, -16.702], [-1.222, 9.06, -16.651], [-1.279, 6.801, -16.322], [-4.51, 11.374, -16.334], [-6.705, 8.346, -16.298], [-3.46, 3.754, -16.293], [-4.902, 7.059, -15.535], [-1.661, 2.484, -15.419], [0.501, 5.57, -15.304], [-2.734, 10.136, -15.315], [2.556, 6.405, -15.113], [0.359, 3.374, -15.106], [-2.863, 7.918, -15.022], [-4.993, 4.867, -14.939], [0.073, 8.132, -14.338], [-5.292, 9.6, -14.338], [-7.382, 6.533, -14.312], [-2.104, 5.081, -14.299], [-4.518, 6.918, -13.38], [0.417, 4.003, -12.803], [3.29, 5.818, -12.75], [-4.582, 4.705, -12.533], [-2.145, 7.418, -12.548], [-2.51, 2.924, -12.239], [-6.343, 8.023, -12.035], [0.088, 4.685, -9.946], [-4.276, 10.756, -9.713], [-4.434, 4.729, -9.715], [-2.168, 3.366, -9.572], [2.223, 3.189, -9.554], [-2.188, 9.433, -9.167], [0.096, 6.07, -7.637], [-2.147, 1.578, -7.619], [4.296, 6.092, -7.57], [-6.547, 7.666, -7.528], [-4.415, 6.179, -7.512], [-2.136, 7.516, -7.488], [-4.324, 4.586, -5.405], [-4.324, 10.701, -5.405], [0.0, 4.586, -5.405], [-2.162, 9.172, -5.405], [-6.486, 9.172, -5.405], [-2.162, 3.057, -5.405], [-2.162, 7.643, -3.243], [-6.486, 7.643, -3.243], [-2.162, 1.529, -3.243], [-4.324, 6.115, -3.243], [-8.647, 6.115, -3.243], [0.0, 6.115, -3.243], [-4.324, 4.586, -1.081], [-4.324, 10.701, -1.081], [0.0, 4.586, -1.081], [-2.162, 9.172, -1.081], [-6.486, 9.172, -1.081], [-2.162, 3.057, -1.081], [-2.162, 7.643, 1.081], [-6.486, 7.643, 1.081], [-2.162, 1.529, 1.081], [-4.324, 6.115, 1.081], [-8.647, 6.115, 1.081], [0.0, 6.115, 1.081], [-4.324, 4.586, 3.243], [-4.324, 10.701, 3.243], [0.0, 4.586, 3.243], [-2.162, 9.172, 3.243], [-6.486, 9.172, 3.243], [-2.162, 3.057, 3.243], [-2.162, 7.643, 5.405], [-6.486, 7.643, 5.405], [-2.162, 1.529, 5.405], [-4.324, 6.115, 5.405], [-8.647, 6.115, 5.405], [0.0, 6.115, 5.405], [-4.323, 10.675, 7.503], [2.154, 3.072, 7.536], [-2.158, 3.075, 7.571], [-2.148, 9.146, 7.577], [-4.32, 4.583, 7.582], [0.008, 4.62, 7.614], [4.252, 6.134, 9.596], [-6.483, 7.545, 9.591], [-4.32, 6.052, 9.801], [-2.158, 7.603, 9.748], [0.055, 6.142, 9.82], [-2.172, 1.621, 9.789], [-2.247, 9.552, 11.472], [-6.374, 9.124, 11.622], [-4.441, 10.85, 11.753], [-2.159, 3.25, 11.899], [0.164, 4.512, 11.942], [-4.379, 4.692, 12.081], [-6.449, 7.806, 14.027], [-1.807, 6.789, 14.046], [-2.295, 2.447, 14.581], [0.359, 5.053, 14.597], [-4.433, 6.208, 14.661], [-3.242, 10.099, 14.76], [-2.303, 4.843, 16.271], [-0.189, 7.808, 16.271], [-7.656, 6.339, 16.307], [-5.533, 9.392, 16.297], [0.674, 5.014, 16.926], [-1.46, 1.934, 16.968], [-4.717, 6.489, 17.069], [-2.569, 9.559, 17.112], [2.734, 5.837, 17.244], [-4.856, 4.3, 17.246], [0.557, 2.814, 17.287], [-2.709, 7.373, 17.389], [-6.322, 7.645, 18.257], [-0.894, 6.099, 18.254], [-3.069, 3.052, 18.238], [-4.16, 10.718, 18.306], [1.194, 6.92, 18.597], [-0.984, 3.873, 18.612], [-6.365, 5.392, 18.659], [-4.258, 8.466, 18.672], [-0.244, 1.054, 19.492], [-3.446, 5.595, 19.555], [1.936, 4.109, 19.511], [-1.292, 8.683, 19.533], [-3.656, 10.358, 20.433], [-2.596, 2.713, 20.392], [-5.826, 7.297, 20.403], [-0.42, 5.764, 20.402], [-5.932, 5.084, 20.857], [-0.544, 3.554, 20.823], [-3.776, 8.136, 20.854], [1.621, 6.618, 20.82], [-4.147, 3.808, 21.646], [1.251, 2.291, 21.626], [-1.982, 6.87, 21.642], [3.415, 5.354, 21.628], [-7.497, 6.195, 22.08], [-2.088, 4.65, 22.076], [-5.341, 9.244, 22.078], [0.069, 7.706, 22.077], [-1.287, 1.784, 22.953], [-4.515, 6.372, 22.962], [0.89, 4.84, 22.951], [-2.364, 9.426, 22.963], [-4.793, 11.151, 23.814], [-3.712, 3.496, 23.824], [-6.958, 8.083, 23.815], [-1.548, 6.559, 23.829], [-7.061, 5.873, 24.27], [-1.653, 4.343, 24.256], [-4.894, 8.926, 24.26], [0.506, 7.394, 24.263], [-5.266, 4.602, 25.06], [0.133, 3.075, 25.054], [-3.102, 7.659, 25.079], [2.299, 6.131, 25.058], [0.022, 0.863, 25.508], [-3.211, 5.444, 25.483], [2.186, 3.909, 25.483], [-1.056, 8.5, 25.5], [-2.355, 2.56, 26.37], [-5.575, 7.149, 26.382], [-0.182, 5.589, 26.396], [-3.448, 10.177, 26.366]]}}, {"contact_face": "(001)", "contact_strains_percent": [0.6, -5.2], "area_angstrom2": 79.3, "formula": "Hf24Ni37Si37Te39Zn36", "electron_barrier_eV": 1.25, "hole_barrier_eV": 0.71, "interface_energy_J_per_m2": 1.43, "rough_electron_barriers_at_the_semiconductors_upper_and_lower_faces_from_the_field_in_its_middle_eV": [1.17, 1.33], "k_mesh": [4, 4, 1], "largest_force_eV_per_angstrom": 0.099, "relaxation_settled": true, "thickest_mixed_layer_angstrom": 0.0, "contact_atoms": 98, "contact_atoms_over_3.6_angstrom_from_the_semiconductors": 77, "structure_from_the_learned_potential": {"lattice_angstrom": [[4.324, 6.115, 0.0], [-8.647, 6.115, 0.0], [-1.921, 1.03, 44.661]], "species": ["Ni", "Ni", "Ni", "Ni", "Ni", "Ni", "Ni", "Ni", "Ni", "Ni", "Ni", "Ni", "Si", "Si", "Si", "Si", "Si", "Si", "Hf", "Hf", "Hf", "Hf", "Hf", "Hf", "Si", "Zn", "Te", "Te", "Te", "Te", "Te", "Te", "Zn", "Zn", "Zn", "Zn", "Te", "Zn", "Zn", "Te", "Te", "Te", "Te", "Te", "Zn", "Zn", "Zn", "Te", "Te", "Te", "Zn", "Zn", "Zn", "Te", "Te", "Te", "Zn", "Zn", "Zn", "Te", "Te", "Te", "Zn", "Zn", "Zn", "Te", "Te", "Te", "Zn", "Zn", "Zn", "Te", "Te", "Te", "Zn", "Zn", "Zn", "Te", "Zn", "Zn", "Te", "Zn", "Te", "Zn", "Te", "Zn", "Te", "Te", "Zn", "Te", "Zn", "Zn", "Zn", "Te", "Te", "Te", "Zn", "Te", "Zn", "Te", "Ni", "Hf", "Hf", "Hf", "Hf", "Hf", "Hf", "Si", "Si", "Si", "Si", "Si", "Si", "Ni", "Ni", "Ni", "Ni", "Ni", "Ni", "Ni", "Ni", "Ni", "Ni", "Ni", "Ni", "Si", "Si", "Si", "Si", "Si", "Si", "Hf", "Hf", "Hf", "Hf", "Hf", "Hf", "Si", "Si", "Si", "Si", "Si", "Si", "Ni", "Ni", "Ni", "Ni", "Ni", "Ni", "Ni", "Ni", "Ni", "Ni", "Ni", "Ni", "Si", "Si", "Si", "Si", "Si", "Si", "Hf", "Hf", "Hf", "Hf", "Hf", "Hf", "Si", "Si", "Si", "Si", "Si", "Si"], "cartesian_positions_angstrom": [[3.051, 5.982, -16.356], [-2.625, 10.013, -16.297], [0.187, 8.024, -16.258], [-4.792, 6.954, -16.236], [-7.365, 6.49, -16.266], [0.871, 2.946, -16.217], [-5.214, 9.514, -16.26], [-1.955, 4.959, -16.17], [0.527, 5.442, -16.183], [-4.459, 4.466, -16.136], [-1.592, 2.431, -16.131], [-2.303, 7.491, -16.066], [-4.137, 11.065, -15.033], [-6.29, 8.0, -14.96], [1.652, 6.945, -14.888], [-1.23, 9.053, -14.74], [-3.4, 5.985, -14.693], [-0.495, 3.957, -14.652], [-3.042, 3.376, -14.018], [-6.04, 5.462, -13.973], [2.084, 4.448, -13.957], [-0.185, 1.312, -13.904], [-3.789, 8.608, -13.881], [-0.796, 6.553, -13.867], [-4.127, 11.07, -12.673], [-3.792, 5.599, -12.188], [-6.43, 8.072, -12.147], [1.92, 7.749, -11.849], [-2.251, 7.614, -11.591], [-0.011, 4.662, -9.946], [-4.333, 10.766, -9.762], [-4.339, 4.612, -9.729], [-2.105, 3.123, -9.623], [2.115, 3.206, -9.583], [-2.204, 9.289, -9.478], [0.02, 6.01, -7.663], [-6.489, 7.645, -7.573], [-0.017, 0.022, -7.56], [-4.32, 6.14, -7.554], [2.136, 7.628, -7.55], [-2.13, 7.598, -7.504], [-4.324, 4.586, -5.405], [-4.324, 10.701, -5.405], [0.0, 4.586, -5.405], [-2.162, 9.172, -5.405], [-6.486, 9.172, -5.405], [-2.162, 3.057, -5.405], [-2.162, 7.643, -3.243], [-6.486, 7.643, -3.243], [-2.162, 1.529, -3.243], [-4.324, 6.115, -3.243], [-8.647, 6.115, -3.243], [0.0, 6.115, -3.243], [-4.324, 4.586, -1.081], [-4.324, 10.701, -1.081], [0.0, 4.586, -1.081], [-2.162, 9.172, -1.081], [-6.486, 9.172, -1.081], [-2.162, 3.057, -1.081], [-2.162, 7.643, 1.081], [-6.486, 7.643, 1.081], [-2.162, 1.529, 1.081], [-4.324, 6.115, 1.081], [-8.647, 6.115, 1.081], [0.0, 6.115, 1.081], [-4.324, 4.586, 3.243], [-4.324, 10.701, 3.243], [0.0, 4.586, 3.243], [-2.162, 9.172, 3.243], [-6.486, 9.172, 3.243], [-2.162, 3.057, 3.243], [-2.162, 7.643, 5.405], [-6.486, 7.643, 5.405], [-2.162, 1.529, 5.405], [-4.324, 6.115, 5.405], [-8.647, 6.115, 5.405], [0.0, 6.115, 5.405], [-4.319, 10.687, 7.529], [-6.484, 9.182, 7.536], [-2.158, 3.068, 7.567], [-4.326, 4.579, 7.58], [-2.151, 9.152, 7.577], [0.012, 4.601, 7.589], [0.008, 0.052, 9.616], [-6.463, 7.613, 9.653], [0.023, 6.178, 9.721], [-2.179, 7.601, 9.737], [-2.138, 1.577, 9.779], [-4.328, 6.011, 9.811], [-4.276, 10.612, 11.66], [2.128, 3.108, 11.709], [-2.226, 3.264, 11.815], [-2.036, 9.138, 11.864], [0.021, 4.698, 11.946], [-4.37, 4.702, 12.095], [-6.78, 7.696, 13.91], [-4.545, 11.565, 14.059], [-2.394, 7.854, 14.294], [0.807, 5.188, 14.477], [-2.169, 2.416, 14.491], [-5.896, 9.838, 15.106], [-5.227, 7.106, 16.286], [0.402, 2.84, 16.286], [-2.456, 4.957, 16.347], [-0.246, 8.045, 16.349], [-3.223, 9.972, 16.362], [2.653, 6.021, 16.416], [0.066, 5.467, 17.022], [-4.978, 4.487, 17.016], [-7.802, 6.467, 17.134], [-5.694, 9.548, 17.28], [-2.793, 7.489, 17.298], [-2.07, 2.426, 17.382], [-1.706, 9.06, 18.52], [-6.766, 8.003, 18.529], [-0.984, 3.977, 18.565], [-3.9, 5.958, 18.562], [-4.585, 11.079, 18.574], [1.135, 6.986, 18.576], [-6.38, 5.456, 18.583], [1.487, 4.481, 18.596], [-3.576, 3.477, 18.626], [-1.328, 6.468, 18.628], [-0.593, 1.367, 18.682], [-4.242, 8.531, 18.694], [-0.292, 8.031, 19.913], [2.595, 5.97, 19.912], [-3.135, 10.066, 19.916], [-2.442, 4.966, 19.913], [0.461, 2.935, 19.909], [-5.339, 6.989, 19.913], [-2.808, 7.509, 21.046], [0.079, 5.475, 21.05], [-5.675, 9.55, 21.056], [-4.958, 4.455, 21.062], [-2.081, 2.415, 21.038], [-7.849, 6.489, 21.051], [-0.282, 8.021, 22.207], [2.602, 5.982, 22.206], [-3.157, 10.056, 22.21], [-2.441, 4.964, 22.206], [0.443, 2.924, 22.203], [-5.325, 7.0, 22.207], [-1.365, 6.495, 23.469], [1.527, 4.45, 23.467], [-4.239, 8.528, 23.466], [-3.525, 3.436, 23.466], [-0.638, 1.395, 23.462], [-6.4, 5.469, 23.472], [-1.718, 9.04, 23.583], [1.161, 7.001, 23.573], [-4.601, 11.076, 23.576], [-3.882, 5.982, 23.577], [-0.999, 3.944, 23.569], [-6.762, 8.021, 23.575], [-2.807, 7.511, 24.846], [0.079, 5.47, 24.827], [-5.678, 9.542, 24.839], [-4.958, 4.455, 24.849], [-2.08, 2.419, 24.826], [-7.842, 6.494, 24.832], [-5.321, 6.991, 25.992], [-2.449, 4.974, 25.985], [0.446, 2.922, 25.993], [-3.147, 10.062, 25.978], [-0.293, 8.022, 25.983], [2.604, 5.977, 25.986], [-2.832, 7.518, 27.149], [0.044, 5.461, 27.113], [-5.644, 9.509, 27.136], [-4.953, 4.468, 27.154], [-2.099, 2.453, 27.111], [-7.814, 6.484, 27.122]]}, "structure_relaxed_in_r2scan": {"lattice_angstrom": [[4.324, 6.115, 0.0], [-8.647, 6.115, 0.0], [-1.978, 0.959, 44.709]], "species": ["Ni", "Ni", "Ni", "Ni", "Ni", "Ni", "Ni", "Ni", "Ni", "Ni", "Ni", "Ni", "Si", "Si", "Si", "Si", "Si", "Si", "Hf", "Hf", "Hf", "Hf", "Hf", "Hf", "Si", "Zn", "Te", "Te", "Te", "Te", "Te", "Te", "Zn", "Zn", "Zn", "Zn", "Te", "Zn", "Zn", "Te", "Te", "Te", "Te", "Te", "Zn", "Zn", "Zn", "Te", "Te", "Te", "Zn", "Zn", "Zn", "Te", "Te", "Te", "Zn", "Zn", "Zn", "Te", "Te", "Te", "Zn", "Zn", "Zn", "Te", "Te", "Te", "Zn", "Zn", "Zn", "Te", "Te", "Te", "Zn", "Zn", "Zn", "Te", "Zn", "Zn", "Te", "Zn", "Te", "Zn", "Te", "Zn", "Te", "Te", "Zn", "Te", "Zn", "Zn", "Zn", "Te", "Te", "Te", "Zn", "Te", "Zn", "Te", "Ni", "Hf", "Hf", "Hf", "Hf", "Hf", "Hf", "Si", "Si", "Si", "Si", "Si", "Si", "Ni", "Ni", "Ni", "Ni", "Ni", "Ni", "Ni", "Ni", "Ni", "Ni", "Ni", "Ni", "Si", "Si", "Si", "Si", "Si", "Si", "Hf", "Hf", "Hf", "Hf", "Hf", "Hf", "Si", "Si", "Si", "Si", "Si", "Si", "Ni", "Ni", "Ni", "Ni", "Ni", "Ni", "Ni", "Ni", "Ni", "Ni", "Ni", "Ni", "Si", "Si", "Si", "Si", "Si", "Si", "Hf", "Hf", "Hf", "Hf", "Hf", "Hf", "Si", "Si", "Si", "Si", "Si", "Si"], "cartesian_positions_angstrom": [[3.133, 6.055, -16.433], [-2.55, 10.108, -16.378], [0.245, 8.122, -16.298], [-4.722, 7.048, -16.254], [-7.282, 6.589, -16.294], [0.92, 3.034, -16.26], [-5.152, 9.6, -16.295], [-1.891, 5.045, -16.262], [0.569, 5.523, -16.23], [-4.383, 4.555, -16.157], [-1.536, 2.524, -16.153], [-2.233, 7.586, -16.089], [-4.059, 11.151, -15.107], [-6.23, 8.111, -15.007], [1.711, 7.014, -14.965], [-1.165, 9.169, -14.762], [-3.326, 6.073, -14.71], [-0.436, 4.056, -14.701], [-2.966, 3.488, -14.068], [-5.996, 5.554, -14.022], [2.165, 4.565, -14.002], [-0.14, 1.38, -13.971], [-3.704, 8.718, -13.929], [-0.752, 6.655, -13.906], [-4.062, 11.14, -12.737], [-3.833, 5.686, -12.157], [-6.369, 8.104, -12.253], [1.803, 7.637, -12.011], [-2.24, 7.638, -11.618], [-0.076, 4.593, -9.931], [-4.341, 10.811, -9.743], [-4.378, 4.582, -9.744], [-2.178, 3.053, -9.684], [2.115, 3.335, -9.406], [-2.25, 9.268, -9.502], [-0.026, 5.982, -7.68], [-6.498, 7.622, -7.55], [-0.047, 0.023, -7.544], [-4.324, 6.11, -7.583], [2.095, 7.608, -7.562], [-2.154, 7.594, -7.504], [-4.324, 4.586, -5.405], [-4.324, 10.701, -5.405], [0.0, 4.586, -5.405], [-2.162, 9.172, -5.405], [-6.486, 9.172, -5.405], [-2.162, 3.057, -5.405], [-2.162, 7.643, -3.243], [-6.486, 7.643, -3.243], [-2.162, 1.529, -3.243], [-4.324, 6.115, -3.243], [-8.647, 6.115, -3.243], [0.0, 6.115, -3.243], [-4.324, 4.586, -1.081], [-4.324, 10.701, -1.081], [0.0, 4.586, -1.081], [-2.162, 9.172, -1.081], [-6.486, 9.172, -1.081], [-2.162, 3.057, -1.081], [-2.162, 7.643, 1.081], [-6.486, 7.643, 1.081], [-2.162, 1.529, 1.081], [-4.324, 6.115, 1.081], [-8.647, 6.115, 1.081], [0.0, 6.115, 1.081], [-4.324, 4.586, 3.243], [-4.324, 10.701, 3.243], [0.0, 4.586, 3.243], [-2.162, 9.172, 3.243], [-6.486, 9.172, 3.243], [-2.162, 3.057, 3.243], [-2.162, 7.643, 5.405], [-6.486, 7.643, 5.405], [-2.162, 1.529, 5.405], [-4.324, 6.115, 5.405], [-8.647, 6.115, 5.405], [0.0, 6.115, 5.405], [-4.326, 10.683, 7.524], [-6.485, 9.167, 7.546], [-2.163, 3.063, 7.568], [-4.337, 4.566, 7.581], [-2.167, 9.139, 7.593], [0.011, 4.593, 7.581], [0.017, 0.022, 9.634], [-6.467, 7.602, 9.663], [0.016, 6.178, 9.701], [-2.206, 7.566, 9.746], [-2.136, 1.56, 9.769], [-4.362, 5.962, 9.839], [-4.297, 10.599, 11.678], [2.116, 3.084, 11.739], [-2.235, 3.294, 11.756], [-2.084, 9.1, 11.879], [0.008, 4.7, 11.918], [-4.406, 4.651, 12.119], [-6.828, 7.67, 13.904], [-4.438, 11.6, 14.079], [-2.479, 7.716, 14.397], [0.911, 5.129, 14.392], [-2.146, 2.42, 14.566], [-5.85, 9.861, 15.101], [-5.248, 7.133, 16.262], [0.43, 2.871, 16.277], [-2.45, 4.969, 16.356], [-0.241, 8.068, 16.369], [-3.226, 10.007, 16.36], [2.655, 6.03, 16.395], [0.09, 5.48, 17.065], [-4.99, 4.523, 17.051], [-7.782, 6.484, 17.107], [-5.705, 9.579, 17.272], [-2.82, 7.517, 17.321], [-2.059, 2.451, 17.417], [-1.703, 9.084, 18.5], [-6.758, 8.034, 18.513], [-0.97, 4.005, 18.556], [-3.902, 5.973, 18.552], [-4.586, 11.105, 18.546], [1.142, 7.007, 18.563], [-6.393, 5.485, 18.635], [1.507, 4.499, 18.639], [-3.58, 3.498, 18.656], [-1.324, 6.495, 18.62], [-0.571, 1.378, 18.674], [-4.266, 8.578, 18.695], [-0.295, 8.044, 19.902], [2.608, 6.003, 19.911], [-3.137, 10.083, 19.913], [-2.431, 4.996, 19.898], [0.462, 2.946, 19.903], [-5.331, 7.016, 19.908], [-2.799, 7.532, 21.054], [0.088, 5.495, 21.091], [-5.675, 9.576, 21.059], [-4.966, 4.471, 21.066], [-2.081, 2.441, 21.05], [-7.832, 6.504, 21.06], [-0.28, 8.044, 22.207], [2.611, 6.008, 22.215], [-3.153, 10.077, 22.214], [-2.442, 4.992, 22.203], [0.451, 2.94, 22.205], [-5.317, 7.023, 22.211], [-1.363, 6.517, 23.456], [1.533, 4.469, 23.462], [-4.233, 8.549, 23.447], [-3.519, 3.461, 23.447], [-0.632, 1.418, 23.453], [-6.391, 5.489, 23.459], [-1.714, 9.061, 23.609], [1.164, 7.023, 23.601], [-4.598, 11.096, 23.603], [-3.877, 6.004, 23.603], [-0.997, 3.967, 23.576], [-6.757, 8.044, 23.592], [-2.803, 7.534, 24.851], [0.078, 5.492, 24.825], [-5.669, 9.551, 24.847], [-4.952, 4.474, 24.852], [-2.077, 2.444, 24.83], [-7.83, 6.517, 24.832], [-5.314, 7.011, 26.007], [-2.439, 4.983, 26.002], [0.448, 2.945, 25.98], [-3.146, 10.088, 25.98], [-0.283, 8.04, 26.003], [2.617, 5.992, 25.97], [-2.827, 7.551, 27.16], [0.048, 5.473, 27.13], [-5.638, 9.521, 27.155], [-4.95, 4.481, 27.166], [-2.088, 2.47, 27.13], [-7.793, 6.516, 27.137]]}}], "notes_on_the_results": {"notes": ["in cell 1 the two interfaces together are rich in the semiconductor's anions, as the search could choose among a face's endings and add atoms; a real contact with fewer to draw on could have another barrier", "the search could add or remove atoms at the chemical potentials given, as if from a reservoir, and the interface energy includes what that gained; had the two crystals been their only source, with pure elements left over, the same cells would give 2.65 J/m², or less if those elements reacted in turn", "the calculated gap is 0.2 to 0.4 eV narrower than the measured one"]}, "run_times": ["structure search with the learned potential PET-MAD, 3 runs (98 to 173 atoms): 635 to 963 s each on 16 vCPUs (AMD EPYC, Intel Xeon).", "r²SCAN relaxation in our DFT code, 2 runs (163 to 173 atoms): 302 to 653 s each on 16 vCPUs (AMD EPYC).", "r²SCAN single point in our DFT code (163 atoms): 1,193 s on 60 vCPUs (AMD EPYC).", "r²SCAN single point in our DFT code (173 atoms): 267 s on 60 vCPUs (Intel Xeon)."]}